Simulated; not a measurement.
{"property": "capture of carriers at a defect's level", "host": "crystalline InGaZnO₄, with Ga and Zn ordered in rows", "formula": "InGaZnO4", "space_group": "P2/m", "defect": "an interstitial N", "symbol": "N_i", "level": "(+2/+1)", "method": "Every value is calculated by DFT, and not measured, in our plane-wave PAW DFT code. Each is under its method's name: the screened hybrid HSE06; DD-r²SCAN, which is r²SCAN with a share of 1/ε∞ = 0.247 of unscreened exact exchange; the middle-range hybrid HISS; or plain r²SCAN, whose gap is too narrow. The cell has 168 sites, on r²SCAN's lattice, with one mean-value k-point and smooth cutoffs centred on 510 eV (HSE06 and HISS) and 540 eV (DD-r²SCAN and r²SCAN). Each charge's start came from a search of many sites, shapes and spins in r²SCAN and HSE06. HSE06 relaxed those starts. To find two states that a downhill path joins, one charge's structure is then given the other charge and relaxed. Each method relaxed both states at those spins, and followed each along the line through the minima, with closed shells kept unpolarised. Lower electronic states were searched for at both minima's structures, and not at the other points. The points take a looser SCF tolerance than the default, which moved a test's energy by under 0.2 meV. Where the carrier leaves its orbital on the defect, the difference of the two curves is extended as a straight line. Levels have Kumagai and Oba's correction (Phys. Rev. B 89, 195205), and count from that method's own band edges. The ions beyond the cell are added, as a second vibration that a point charge displaces, to the relaxation energies, Huang–Rhys factors, light, barriers and cross-sections. Cross-sections follow Alkauskas, Yan and Van de Walle (Phys. Rev. B 90, 075202), on each method's anharmonic curves. All take HSE06's electron–phonon coupling with the bands within 26 meV of the edge, uncorrected for the cell's charge, and a point charge's Sommerfeld factor at HSE06's harmonic mean mass. That analysis is by our own code. There is no spin–orbit coupling, dispersion term, vibrational entropy or narrowing of the gap by vibrations.", "lab_check": {"result": "This kind missed most of the marks that were set before it was compared with measurements. Only its levels passed. The figures are HSE06's, mostly for Si, Ge and GaN, and no gate oxide or silicon nitride was checked.", "levels": "Passed in HSE06 and DD-r²SCAN, and missed in the other two. 55 of 57 were found, and missed by 0.13 eV on average (10% of the gap), and by up to 0.67. DD-r²SCAN's missed by 0.13, HISS's by 0.18 and r²SCAN's by 0.28. Differences within a host missed by 0.14 eV, which is 90% of their mean size, though those over 0.2 eV had the right sign in 93% of pairs. The only three in oxides (Ga₂O₃ and ZnO) were all about 0.4 eV too shallow (34 to 71% of their depth). HSE06's gaps of GaN and AlN are 8% too narrow, and the other hybrids' 5 to 16% too wide. Oxides' gaps may be further off.", "relaxation_energies": "Missed. 20 were too large by 0.17 eV on average (53% of the measured mean), as an offset and not a factor, and the other hybrids' were larger still. In GaN about 0.07 eV of that comes from how the measured ones are defined. Changes within a host were good to 28%, and those over 0.1 eV had the right sign in 96% of pairs. Ten phonon energies were 37% too low, largely as they leave out the ions beyond the cell.", "light": "Missed. All 16 energies were too low, by 0.45 eV on average (17%; DD-r²SCAN's missed by 12% and HISS's by 11%) and by up to 1.3 in ZnO, though changes over 0.2 eV within a host all had the right sign. Ten widths in GaN were within 11% on average, but their order was unreliable.", "cross_sections": "Missed badly. 30 of 44 got a value. The 16 that release under three times their relaxation energy were off by a median factor of 10, and by up to 10⁵. The other 14 were off by a median factor of about 6,000, and by up to 10¹⁰ or more, nearly all too low, as were all 7 at attractive centres.", "barriers": "Missed. The cross-sections' own had a value for only 11, which missed by 0.02 eV on average, or as much as their size. Of the 16 classical barriers on the curves, 8 were under 0.1 eV, and the rest were 0.12 to 2.3 eV. So a high barrier or a small cross-section here doesn't show that the real capture is slow."}, "known_error": "A random sample, of 69 levels of 25 defects, was repeated in HSE06 in a cell about twice as large, at one k-point. In gaps over 2 eV the levels moved by 0.3% of the gap on average, the relaxation energies by 1.5% of their mean and the barriers by 5% of theirs. In narrower gaps those were 1.3%, 7% and 27%, the last mostly in a few cases. Cross-sections typically moved under twofold, but at worst by over 10⁵ (in Ge). By the later, fuller set of those repeats, about one in nine distances between the minima, and one in seven Huang–Rhys factors, moved by 10% or more. Searching 26 crossings in all coordinates changed their barriers by about 20% of their mean, and lowered 5 by over 0.1 eV. In a small cell, VASP's HSE06 repeated 172 sums of the two relaxation energies to 0.3% of their mean in the wider gaps, and to 0.5% in the narrower. In one more it ended in another electronic state, and was 55% higher. A barrier that rests on an extended curve is rough. Searching 47 defects again, with three times the random moves, found a state that was over 0.1 eV lower at 5 of their 154 stable charges (3%), all in oxides.", "definitions": "Q is the mass-weighted distance along the straight line from the higher charge's minimum (x = 0) to the lower's (x = 1). A charge's relaxation energy is its energy at the other's structure above its own minimum. Its phonon energy is from the cell's curvature along Q about that minimum, and its Huang–Rhys factor counts the phonons in its relaxation. A barrier on the curves is the least classical energy at which the two states meet, with the carrier at its band's edge. Tunnelling or a crossing off the line can make a real activation energy far lower, and a repulsive centre's field adds to it. Marcus's is (released − λ)²/4λ, for the mean relaxation energy λ, where the two are within twofold. A capture is inverted if it releases more than the final charge's relaxation energy. Light's energies are vertical ones, between the level and that band's edge. They're given where they lie in the gap and both charges keep the carrier on the defect, and don't show that it glows. A width is at half height, for a Gaussian. It takes one vibration along the line for all those in the cell, and so is narrower than they would give wherever soft and stiff ones both take part. A cross-section is for direct capture by many phonons alone, into one final structure, and is the coefficient over √(3kT/m), with the density-of-states mass. It leaves out capture through excited or hydrogen-like states, other vibrations, Auger capture and light, so a real one can be far larger. The carrier is taken to be in its band, though many oxides trap holes by themselves. A host's atom between the sites, with an empty site beside it, has sometimes just swung aside by about 1 Å, with its bonds whole. A small v is a vacancy.", "notes_with_values_in_HSE06_unless_they_name_another_method": ["Some of these results are doubtful; see the notes after them."], "band_gap_eV": {"HSE06": 3.02, "DD-r²SCAN": 4.08, "HISS": 4.04, "r²SCAN": 1.79}, "level_above_valence_band_eV": {"HSE06": 0.73, "DD-r²SCAN": 1.09, "HISS": 1.09, "r²SCAN": -0.12}, "distance_between_the_minima_u½Å": {"HSE06": 5.27, "DD-r²SCAN": 5.33, "HISS": 5.33, "r²SCAN": 5.22}, "longest_move_of_an_atom_Å": {"HSE06": 0.41, "DD-r²SCAN": 0.39, "HISS": 0.37, "r²SCAN": 0.41}, "part_of_each_relaxation_energy_from_ions_beyond_the_cell_eV": 0.26, "states": [{"charge": 2, "net_spin_μB": 1, "structure_in_HSE06": "One N lies 0.64 Å from a 4-fold site of O, with 1 O at 1.16 Å and 1 In at 2.32 Å. Of the host's other atoms, these have drawn together: In–O from 3.38 to 2.40 Å.", "relaxation_is_a_rough_one_from_an_extended_curve_in": "HSE06, DD-r²SCAN and r²SCAN", "relaxation_energy_eV": {"HSE06": 1.51, "DD-r²SCAN": 1.61, "HISS": 1.68, "r²SCAN": 1.19}, "phonon_energy_meV": {"HSE06": 28, "DD-r²SCAN": 28, "HISS": 28, "r²SCAN": 26}, "Huang_Rhys_factor": {"HSE06": 49.0, "DD-r²SCAN": 53.0, "HISS": 55.0, "r²SCAN": 39.0}}, {"charge": 1, "net_spin_μB": 2, "structure_in_HSE06": "One N lies 0.56 Å from a 4-fold site of O, with 1 O at 1.23 Å and 2 In at 2.26 Å. Of the host's other atoms, these have drawn apart: O–In from 2.21 to 3.01 Å.", "relaxation_energy_eV": {"HSE06": 1.99, "DD-r²SCAN": 2.0, "HISS": 2.03, "r²SCAN": 1.78}, "phonon_energy_meV": {"HSE06": 35, "DD-r²SCAN": 35, "HISS": 36, "r²SCAN": 32}, "Huang_Rhys_factor": {"HSE06": 53.0, "DD-r²SCAN": 53.0, "HISS": 53.0, "r²SCAN": 51.0}}], "electron_capture": {"reaction": "N_i(+2) + e⁻ → N_i(+1)", "centre": "attractive", "energy_released_eV": {"HSE06": 2.29, "DD-r²SCAN": 3.0, "HISS": 2.95, "r²SCAN": 1.91}, "barrier_rests_on_an_extended_curve_in": "r²SCAN", "barrier_on_the_curves_eV": {"HSE06": 0.04, "HISS": "not found, as the level stops moving", "r²SCAN": 0.01}, "Marcus's_barrier_eV": {"HSE06": 0.04, "DD-r²SCAN": 0.2, "HISS": 0.16, "r²SCAN": 0.03}, "emitted_light_eV": {"HSE06": 0.3, "DD-r²SCAN": 1.0, "HISS": 0.92, "r²SCAN": 0.13}, "its_width_at_0_K_eV": {"DD-r²SCAN": 0.39, "HISS": 0.38}, "doubts_on_the_cross_section": "In HSE06 the curves cross close to the minimum at which the coupling was taken, where a coupling that is linear in the move vanishes, so the cross-section may be off tenfold or more, mostly by being too small. An attractive centre often captures much faster through its hydrogen-like states.", "direct_multiphonon_cross_section_at_300_K_cm²": {"HSE06": 2.4e-16, "DD-r²SCAN": 3.5e-20}, "its_range_among_the_hybrids_in_decades": 3.8, "in_HSE06": {"coupling_eV_per_u½Å": 0.013, "coupling_taken_at": "N_i(+2)", "Sommerfeld_factor_at_300_K": 14.0, "coefficient_at_300_K_cm³_per_s": 5.7e-09, "cross_section_cm²": {"150 K": 2.9e-16, "450 K": 2.3e-16}, "its_activation_energy_near_300_K_eV": 0.0}}, "hole_capture": {"reaction": "N_i(+1) + h⁺ → N_i(+2)", "centre": "repulsive", "energy_released_eV": {"HSE06": 0.73, "DD-r²SCAN": 1.09, "HISS": 1.09, "r²SCAN": -0.12}, "barrier_rests_on_an_extended_curve_in": "HSE06, DD-r²SCAN, HISS and r²SCAN", "barrier_on_the_curves_eV": {"DD-r²SCAN": 0.07, "HISS": 0.09}, "Marcus's_barrier_eV": {"HSE06": 0.15, "DD-r²SCAN": 0.07, "HISS": 0.08, "r²SCAN": 0.43}, "absorbed_light_that_frees_the_carrier_eV": {"HSE06": 2.72, "DD-r²SCAN": 3.09, "HISS": 3.13, "r²SCAN": 1.66}, "doubts_on_the_cross_section": "The coupling along the line is very weak, as it is where symmetry forbids it, so other vibrations, or a band just past the edge, may carry the capture.", "direct_multiphonon_cross_section_at_300_K_cm²": {"HSE06": 1.2e-22, "DD-r²SCAN": 3.8e-21, "HISS": 1.5e-21, "r²SCAN": "under 1e-24"}, "its_range_among_the_hybrids_in_decades": 1.5, "in_HSE06": {"coupling_eV_per_u½Å": 0.0009, "coupling_taken_at": "N_i(+2)", "Sommerfeld_factor_at_300_K": 0.00055, "coefficient_at_300_K_cm³_per_s": 9.7e-16, "cross_section_cm²": {"150 K": "under 1e-24", "450 K": 1.5e-21}, "its_activation_energy_near_300_K_eV": 0.18}}, "agreement_between_methods": {"the_level_lies": {"in the gap's lower half": "HSE06, DD-r²SCAN and HISS", "outside the gap": "r²SCAN"}, "the_lower_barrier_on_the_curves_is": {"the electron's": "HSE06 and r²SCAN", "the hole's": "DD-r²SCAN"}, "the_electron's_capture_is": {"inverted": "HSE06, DD-r²SCAN, HISS and r²SCAN"}, "the_hole's_capture_is": {"not inverted": "HSE06, DD-r²SCAN, HISS and r²SCAN"}, "range_of_λ_among_the_hybrids_as_percent_of_its_mean": 6}, "atoms_in_HSE06": {"orbital_that_takes_the_carrier": "By Löwdin's projections at x = 0.5 and one k-point, which can make like atoms differ, it has 49% on N1 (mostly p) and 29% on O1 (mostly p), and 0% on the half of the atoms that is furthest from the defect.", "bonds_and_near_distances_that_change_most_Å_from_+2_to_+1": ["In3–O7 2.398 → 3.032", "O7–Ga3 2.781 → 2.252", "N1–In2 2.749 → 2.258", "O1–Ga1 2.424 → 2.109", "Ga2–O6 2.194 → 2.058", "In3–O1 2.443 → 2.319"], "columns": "atom | place at x = 0, in Å from the defect's middle | move to x = 1, in Å | moments at x = 0 and 1, in μB | Bader charges likewise", "nearest_atoms": ["N1 | 0.00 0.00 0.00 | -0.14 0.26 -0.29 | 0.52 1.04 | 0.32 -0.10", "O1 | -1.15 -0.12 -0.01 | 0.02 -0.18 0.20 | 0.33 0.57 | -0.54 -0.66", "O2 | 0.86 -0.92 1.82 | 0.08 -0.05 0.18 | 0.00 0.01 | -1.24 -1.33", "In1 | 1.25 -1.06 -1.64 | -0.05 0.06 0.05 | 0.04 0.07 | 1.96 1.96", "Ga1 | -0.65 0.03 2.36 | -0.02 -0.08 -0.13 | 0.01 0.03 | 1.96 1.99", "O3 | 2.70 -0.06 -0.37 | -0.01 0.02 0.02 | 0.01 0.03 | -1.30 -1.30", "In2 | -0.59 2.12 -1.64 | 0.03 -0.07 0.05 | 0.01 0.07 | 1.95 1.96", "O4 | -0.66 1.83 2.00 | 0.00 -0.02 0.02 | 0.01 0.01 | -1.33 -1.33", "O5 | 1.03 0.94 -2.43 | 0.08 0.05 -0.08 | 0.01 0.03 | -1.31 -1.32", "O6 | -2.21 -0.92 2.18 | -0.08 -0.05 0.10 | 0.00 0.01 | -1.31 -1.32", "In3 | -2.46 -1.09 -1.82 | 0.04 0.03 0.25 | 0.01 0.02 | 1.99 1.98", "O7 | -2.40 -1.03 -4.22 | 0.04 0.02 -0.39 | 0.00 0.00 | -1.35 -1.35", "Ga2 | -2.31 -1.00 4.37 | -0.01 0.00 -0.03 | 0.00 0.00 | 1.99 2.00", "Ga3 | -2.32 -0.98 -7.00 | -0.01 -0.01 0.14 | 0.00 0.00 | 1.97 1.98"]}, "curves_in_HSE06": {"columns": "x | Q in u½Å | the cell's energy in eV above its own minimum, of N_i(+2) | of N_i(+1). Brackets mark a point that the curve leaves out, as one charge's electrons are changing their state there or before it, and a dash one that wasn't obtained.", "points": ["-0.76 | -3.98 | 2.624 | –", "-0.58 | -3.08 | 1.423 | (3.905)", "-0.41 | -2.16 | 0.619 | (2.971)", "-0.30 | -1.58 | 0.305 | 2.537", "0.00 | 0.00 | 0.000 | 1.729", "0.25 | 1.32 | 0.114 | 1.237", "0.50 | 2.63 | 0.347 | 0.712", "0.75 | 3.95 | 0.673 | 0.220", "1.00 | 5.27 | (1.058) | 0.000", "1.21 | 6.36 | (1.267) | 0.196", "1.36 | 7.16 | (1.673) | 0.613", "1.54 | 8.09 | (2.456) | 1.409", "1.72 | 9.04 | – | 2.614"]}, "host_crystal": {"primitive_cell_Å": ["6.6346 0.0248 0.0275", "-1.6479 2.8543 0.0000", "1.6985 0.9806 8.6074"], "supercell_matrix": [[-2, -3, 1], [0, 3, -1], [-1, -3, -1]], "nearest_image_Å": 13.2, "means_over_directions_in_r²SCAN": {"optical_permittivity": 4.05, "static_permittivity": 11.9, "mean_longitudinal_optical_phonon_meV": 70}, "masses_of_one_band_and_valley_in_HSE06": {"electron": {"density_of_states": 0.25, "harmonic_mean": 0.25}, "hole": {"density_of_states": 2.1, "harmonic_mean": 1.7}}}, "notes_on_the_results": {"notes_with_values_in_HSE06_unless_they_name_another_method": ["This N_i(+2) lies 1.20 eV above the lowest that was found at that charge, and so is metastable. The level between the two charges' lowest states is at 1.93 eV from the valence band's edge.", "N_i(+1) is never the lowest charge (a negative U), by at least 0.02 eV: +2 and 0 are equal at 1.91 eV from the valence band's edge.", "In HISS the level stops moving along the line before it reaches the conduction band. An excited state, which an extended curve may follow, or other motions could still take it there, so this doesn't show that electrons are captured slowly.", "In HISS the carrier changes its orbital on the defect between the minima. The curves keep to one orbital, so barriers beyond that change are less sure.", "In r²SCAN the level lies outside the gap, so one of the two charges would give up its carrier to a band."]}, "run_times": ["HSE06 relaxation and search for lower electronic states in our DFT code, 4 runs (169 atoms): 33 to 57 s each on one H200.", "HSE06 in our DFT code: both charges' relaxations, the points of both curves, and the searches for lower electronic states (169 atoms): 329 s on one H200.", "HSE06 relaxation of the perfect supercell, and band edges in the primitive cell, in our DFT code (168 atoms): 20 s on one H200.", "HSE06 electron–phonon couplings with the band edges in our DFT code (169 atoms): 117 s on one H200.", "DD-r²SCAN in our DFT code: both charges' relaxations, the points of both curves, and the searches for lower electronic states (169 atoms): 438 s on one H200.", "DD-r²SCAN relaxation of the perfect supercell, and band edges in the primitive cell, in our DFT code (168 atoms): 27 s on one H200.", "HISS in our DFT code: both charges' relaxations, the points of both curves, and the searches for lower electronic states (169 atoms): 395 s on one H200.", "HISS relaxation of the perfect supercell, and band edges in the primitive cell, in our DFT code (168 atoms): 41 s on one H200.", "r²SCAN in our DFT code: both charges' relaxations, the points of both curves, and the searches for lower electronic states (169 atoms): 1,023 s on 32 vCPUs (AMD EPYC).", "r²SCAN relaxation of the perfect supercell, and band edges in the primitive cell, in our DFT code (168 atoms): 18 s on 32 vCPUs (AMD EPYC)."]}